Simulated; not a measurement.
{"material": "Sb(0001) on CaWO₄(001) (scheelite structure)", "family": "metal films on oxides and halides", "design": {"metal": "Sb(0001)", "substrate": "CaWO4(001)"}, "interface": "Sb(0001) on CaWO₄(001) (scheelite structure)", "metal_structure": "α-arsenic", "model": "A clean film on a clean face, at 0 K. It is strained to a common cell with at least six of its atoms to a layer, and never to a smaller one or a multiple of that, even where the two lattices match, so it usually meets the face at many different sites. The work of adhesion is the work to part them, or twice the metal's surface energy if that is less. The contact angle follows from it by the Young–Dupré equation.", "method": "r²SCAN+rVV10 with PAW at 450 eV, in the DFT code. The learned potential PET-MAD searched for the face's reconstruction and the film's placing, and DFT relaxed the lowest that it found, with the ceramic's lower half held and the film's outer layers rigid. There is no dipole correction. The metal's surface energy is for the film's own strain, by r²SCAN+rVV10, with its own PAW datasets and a smooth cutoff centred on 300 eV. The crystal was strained in the plane as the film is, and its planes' spacing was relaxed. A slab of eight such planes, with one cell in the plane and so no room to reconstruct, was relaxed along its normal, and counted from that crystal. Left free, its planes had moved sideways by under 0.5 Å. With no strain that method gives 0.29 J/m², against 0.30 at 450 eV in the DFT code. Each material's crystal, the ceramic's surface energy and an insulator's band edges were calculated once beforehand, and aren't among this design's timed runs. The crystals and edges are from the DFT code, and a surface energy whose method isn't given above is from the DFT code.", "check_against_measurements": {"summary": "The work of adhesion was compared with published wetting, mostly read at second hand (Harding 1970, Ogino 1973, Li 1992, Gladkikh 2015, and others). Nearly all is of liquid drops, whose works were divided by 0.78, the median ratio of the liquids' measured tensions to the calculated surface energies. On 46 pairs, changes were 0.73 J/m² off, against 0.84 for predicting none, but changes of substrate alone were no better than predicting none, and Fe, Co and Ni on silica came out about 1 J/m² too low. So the least change is supported only for a change of metal. A single contact angle, fitted to all pairs, does better, at 0.60. Pairs that reacted in the laboratory were left out, though some are allowed here, such as Ti on MgO. The angle was not scored, and the height and the barrier are unchecked. Three pairs that were found later, on Y₂O₃ and BaTiO₃, were missed by 0.4 to 0.6 J/m², and leave those figures nearly as they are. Only 16 of the listed crystals were compared, so the rest are unchecked, as are films of Sb, Bi and compounds.", "properties": {"work of adhesion": {"bar": "missed, with an error in a change of 0.73 J/m² where at most 0.45 was allowed, and 73% of signs right where 80% were needed", "least_change_taken_as_resolved": "0.8 J/m²"}}, "failed": {"a work of adhesion's change between two substrates": "an error in a change of 0.68 J/m², against a bar of 0.45 and 0.60 for predicting no change"}}, "warnings": ["There is no Hubbard U, and no spin unless the metal is a magnet, so electrons that pass to the oxide's cations are poorly described."], "caution": "Some of these results are doubtful; see the notes after them.", "work_of_adhesion_J_per_m2": 0.28, "work_to_part_J_per_m2": 0.28, "work_to_part_before_sides_relax_J_per_m2": 0.29, "work_to_part_by_PET_MAD_J_per_m2": 0.13, "given_back_as_sides_relax_J_per_m2": {"film": 0.0, "ceramic": 0.0}, "contact_angle_degrees": 76, "metal_surface_energy_J_per_m2": 0.23, "ceramic_surface_energy_mean_of_both_faces_J_per_m2": 0.75, "first_layer_above_highest_ceramic_atom_angstrom": 2.77, "first_layer_to_nearest_ceramic_atom": {"Sb–O": {"least_angstrom": 3.31, "mean_angstrom": 3.44, "film_atoms": 9, "film_atoms_near_the_least": 9, "near_means_within_angstrom": 0.35}, "Sb–Ca": {"least_angstrom": 4.12, "mean_angstrom": 4.29, "film_atoms": 9, "film_atoms_near_the_least": 7, "near_means_within_angstrom": 0.35}, "Sb–W": {"least_angstrom": 4.22, "mean_angstrom": 4.35, "film_atoms": 9, "film_atoms_near_the_least": 9, "near_means_within_angstrom": 0.35}}, "in_the_top_angstrom_of_a_cell_of_the_bare_face": "2 O", "area_angstrom2": 136.1, "film_principal_strains": [-0.0158, -0.053], "angle_as_laid_between_film_shortest_in_plane_bond_and_face_shortest_repeat_degrees": 15.9, "k_mesh": [4, 2, 1], "electron_barrier_with_HSE06_edges_eV": 1.22, "ceramic_HSE06_gap_on_its_mesh_eV": 5.69, "barrier_range_over_the_middle_atoms_eV": 0.13, "barrier_definition": "The bulk's HSE06 conduction edge, lined up on the electrostatic potential at the slab's middle atoms, less the slab's r²SCAN+rVV10 Fermi level. The range is the span of those atoms' line-ups. That span is between single sites of a thin, relaxed slab, and isn't the mean's error. In 173 test designs the innermost atoms alone moved the mean by at most about 0.25 eV.", "bulk_HSE06_and_r2SCAN_edges_seconds_on_16_CPUs": 57, "crystals": ["CaWO₄ is indexed in I41/a, with a = 5.217 Å, c = 11.261 Å, as DFT relaxed it. It started from the Crystallography Open Database's entry 9009627, which PET-MAD relaxed first.", "Sb is indexed in R-3m, with a = 4.328 Å, c = 11.344 Å, as DFT relaxed it. It started from the Crystallography Open Database's entry 9009655, which PET-MAD relaxed first."], "structure_relaxed_by_PET_MAD": {"cell_angstrom": [[5.217, 5.217, 0.0], [-10.433, 15.65, 0.0], [0.0, 0.0, 33.638]], "elements": ["O", "O", "O", "O", "O", "O", "O", "O", "O", "O", "Ca", "Ca", "Ca", "Ca", "Ca", "W", "W", "W", "W", "W", "O", "O", "O", "O", "O", "O", "O", "O", "O", "O", "O", "O", "O", "O", "O", "O", "O", "O", "O", "O", "Ca", "Ca", "Ca", "Ca", "Ca", "W", "W", "W", "W", "W", "O", "O", "O", "O", "O", "O", "O", "O", "O", "O", "O", "O", "O", "O", "O", "O", "O", "O", "O", "O", "Ca", "Ca", "Ca", "Ca", "Ca", "W", "W", "W", "W", "W", "O", "O", "O", "O", "O", "O", "O", "O", "O", "O", "O", "O", "O", "O", "O", "O", "O", "O", "O", "O", "Ca", "Ca", "Ca", "Ca", "Ca", "W", "W", "W", "W", "W", "O", "O", "O", "O", "O", "O", "O", "O", "O", "O", "Sb", "Sb", "Sb", "Sb", "Sb", "Sb", "Sb", "Sb", "Sb", "Sb", "Sb", "Sb", "Sb", "Sb", "Sb", "Sb", "Sb", "Sb", "Sb", "Sb", "Sb", "Sb", "Sb", "Sb", "Sb", "Sb", "Sb", "Sb", "Sb", "Sb", "Sb", "Sb", "Sb", "Sb", "Sb", "Sb", "Sb", "Sb", "Sb", "Sb", "Sb", "Sb", "Sb", "Sb", "Sb", "Sb", "Sb", "Sb", "Sb", "Sb", "Sb", "Sb", "Sb", "Sb"], "positions_angstrom": [[-1.148, 11.318, 5.5], [-6.364, 11.318, 5.5], [-6.364, 16.534, 5.5], [4.069, 6.101, 5.5], [-1.148, 6.101, 5.5], [-4.063, 14.774, 5.501], [-9.28, 14.774, 5.501], [1.153, 4.341, 5.501], [1.153, 9.557, 5.501], [-4.063, 9.557, 5.501], [-2.606, 13.045, 6.505], [-7.823, 13.045, 6.505], [2.61, 2.612, 6.505], [2.61, 7.829, 6.505], [-2.606, 7.829, 6.505], [-5.214, 10.437, 6.503], [-5.214, 15.654, 6.503], [0.002, 0.004, 6.503], [0.002, 5.221, 6.503], [0.002, 10.437, 6.503], [-0.913, 14.364, 7.402], [-6.129, 14.364, 7.402], [-6.129, 19.58, 7.402], [-0.913, 3.931, 7.402], [-0.913, 9.147, 7.402], [-4.301, 11.728, 7.402], [-4.301, 16.945, 7.402], [0.915, 1.295, 7.402], [0.915, 6.512, 7.402], [-4.301, 6.512, 7.402], [-1.743, 11.683, 8.287], [-6.96, 11.683, 8.287], [-6.96, 16.899, 8.287], [3.473, 6.466, 8.287], [-1.743, 6.466, 8.287], [-3.472, 14.408, 8.285], [-8.688, 14.408, 8.285], [1.745, 3.975, 8.285], [1.745, 9.191, 8.285], [-3.472, 9.191, 8.285], [-5.215, 13.044, 9.237], [-5.215, 18.26, 9.237], [0.001, 2.611, 9.237], [0.001, 7.827, 9.237], [-5.215, 7.827, 9.237], [-2.607, 10.436, 9.245], [-2.607, 15.652, 9.245], [-7.823, 15.652, 9.245], [2.61, 5.219, 9.245], [-2.607, 5.219, 9.245], [-1.349, 14.836, 10.221], [-6.566, 14.836, 10.221], [3.867, 4.403, 10.221], [-1.349, 4.403, 10.221], [-1.349, 9.62, 10.221], [-3.867, 11.247, 10.221], [-3.867, 16.463, 10.221], [-9.084, 16.463, 10.221], [1.349, 6.03, 10.221], [-3.867, 6.03, 10.221], [-3.869, 13.853, 11.163], [-9.08, 13.851, 11.157], [1.35, 3.42, 11.158], [1.352, 8.636, 11.162], [-3.864, 8.635, 11.154], [-1.347, 12.23, 11.163], [-6.568, 12.231, 11.156], [-6.565, 17.447, 11.165], [3.867, 7.014, 11.157], [-1.351, 7.015, 11.162], [-5.214, 10.434, 12.092], [-5.213, 15.651, 12.102], [0.004, -0.001, 12.094], [0.003, 5.219, 12.098], [0.004, 10.431, 12.101], [-2.606, 13.044, 12.124], [-7.822, 13.044, 12.123], [2.608, 2.612, 12.124], [2.613, 7.828, 12.124], [-2.608, 7.828, 12.124], [-3.453, 11.79, 13.089], [-3.457, 17.007, 13.087], [-8.67, 17.005, 13.089], [1.76, 6.575, 13.088], [-3.455, 6.572, 13.089], [-1.751, 14.294, 13.088], [-6.965, 14.296, 13.084], [3.469, 3.86, 13.086], [-1.749, 3.863, 13.086], [-1.747, 9.078, 13.084], [-4.314, 14.345, 14.035], [-9.541, 14.336, 14.005], [0.91, 3.902, 14.009], [0.893, 9.128, 14.026], [-4.313, 9.111, 13.99], [-0.886, 11.737, 14.039], [-6.098, 11.75, 14.001], [-6.094, 16.95, 14.041], [4.327, 6.532, 14.007], [-0.872, 6.522, 14.027], [-2.612, 10.417, 14.862], [-2.59, 15.662, 14.865], [-7.826, 15.633, 14.866], [2.619, 5.219, 14.86], [-2.596, 5.217, 14.87], [-5.212, 13.04, 14.909], [-5.201, 18.257, 14.915], [0.011, 2.607, 14.897], [0.011, 7.824, 14.917], [-5.198, 7.824, 14.904], [-4.05, 12.155, 15.909], [-4.011, 17.406, 15.912], [1.168, 1.719, 15.899], [1.195, 6.968, 15.918], [-4.021, 6.962, 15.906], [-1.131, 13.943, 15.903], [-6.389, 13.904, 15.909], [-6.369, 19.134, 15.915], [-1.143, 3.495, 15.902], [-1.17, 8.686, 15.916], [4.528, 11.181, 18.614], [3.369, 7.09, 18.637], [7.41, 8.331, 18.623], [1.637, 14.149, 18.595], [0.509, 10.036, 18.583], [-1.267, 16.953, 18.628], [2.775, 18.127, 18.645], [-4.129, 19.919, 18.58], [-0.1, 21.035, 18.608], [2.815, 9.461, 20.192], [6.851, 10.634, 20.245], [5.72, 6.572, 20.2], [-0.058, 12.378, 20.165], [3.978, 13.544, 20.146], [-2.992, 15.26, 20.221], [1.059, 16.425, 20.241], [-0.648, 23.404, 20.145], [-1.826, 19.317, 20.175], [6.352, 13.012, 22.846], [5.193, 8.955, 22.846], [4.034, 4.898, 22.846], [3.454, 15.91, 22.846], [2.295, 11.853, 22.846], [0.556, 18.808, 22.846], [-0.604, 14.751, 22.846], [-2.342, 21.706, 22.846], [-3.502, 17.649, 22.846], [4.613, 11.273, 24.356], [3.454, 7.216, 24.356], [7.511, 8.375, 24.356], [1.715, 14.171, 24.356], [0.556, 10.114, 24.356], [-1.183, 17.07, 24.356], [2.874, 18.229, 24.356], [-4.081, 19.968, 24.356], [-0.024, 21.127, 24.356], [2.874, 9.534, 26.628], [6.932, 10.694, 26.628], [5.772, 6.636, 26.628], [-0.024, 12.433, 26.628], [4.033, 13.592, 26.628], [-2.922, 15.331, 26.628], [1.135, 16.49, 26.628], [-0.604, 23.445, 26.628], [-1.763, 19.388, 26.628], [6.352, 13.012, 28.138], [5.193, 8.955, 28.138], [4.034, 4.898, 28.138], [3.454, 15.91, 28.138], [2.295, 11.853, 28.138], [0.556, 18.808, 28.138], [-0.604, 14.751, 28.138], [-2.342, 21.706, 28.138], [-3.502, 17.649, 28.138]]}, "structure_relaxed_by_DFT": {"cell_angstrom": [[5.217, 5.217, 0.0], [-10.433, 15.65, 0.0], [0.0, 0.0, 33.638]], "elements": ["O", "O", "O", "O", "O", "O", "O", "O", "O", "O", "Ca", "Ca", "Ca", "Ca", "Ca", "W", "W", "W", "W", "W", "O", "O", "O", "O", "O", "O", "O", "O", "O", "O", "O", "O", "O", "O", "O", "O", "O", "O", "O", "O", "Ca", "Ca", "Ca", "Ca", "Ca", "W", "W", "W", "W", "W", "O", "O", "O", "O", "O", "O", "O", "O", "O", "O", "O", "O", "O", "O", "O", "O", "O", "O", "O", "O", "Ca", "Ca", "Ca", "Ca", "Ca", "W", "W", "W", "W", "W", "O", "O", "O", "O", "O", "O", "O", "O", "O", "O", "O", "O", "O", "O", "O", "O", "O", "O", "O", "O", "Ca", "Ca", "Ca", "Ca", "Ca", "W", "W", "W", "W", "W", "O", "O", "O", "O", "O", "O", "O", "O", "O", "O", "Sb", "Sb", "Sb", "Sb", "Sb", "Sb", "Sb", "Sb", "Sb", "Sb", "Sb", "Sb", "Sb", "Sb", "Sb", "Sb", "Sb", "Sb", "Sb", "Sb", "Sb", "Sb", "Sb", "Sb", "Sb", "Sb", "Sb", "Sb", "Sb", "Sb", "Sb", "Sb", "Sb", "Sb", "Sb", "Sb", "Sb", "Sb", "Sb", "Sb", "Sb", "Sb", "Sb", "Sb", "Sb", "Sb", "Sb", "Sb", "Sb", "Sb", "Sb", "Sb", "Sb", "Sb"], "positions_angstrom": [[-1.148, 11.318, 5.5], [-6.364, 11.318, 5.5], [-6.364, 16.534, 5.5], [4.069, 6.101, 5.5], [-1.148, 6.101, 5.5], [-4.063, 14.774, 5.501], [-9.28, 14.774, 5.501], [1.153, 4.341, 5.501], [1.153, 9.557, 5.501], [-4.063, 9.557, 5.501], [-2.606, 13.045, 6.505], [-7.823, 13.045, 6.505], [2.61, 2.612, 6.505], [2.61, 7.829, 6.505], [-2.606, 7.829, 6.505], [-5.214, 10.437, 6.503], [-5.214, 15.654, 6.503], [0.002, 0.004, 6.503], [0.002, 5.221, 6.503], [0.002, 10.437, 6.503], [-0.913, 14.364, 7.402], [-6.129, 14.364, 7.402], [-6.129, 19.58, 7.402], [-0.913, 3.931, 7.402], [-0.913, 9.147, 7.402], [-4.301, 11.728, 7.402], [-4.301, 16.945, 7.402], [0.915, 1.295, 7.402], [0.915, 6.512, 7.402], [-4.301, 6.512, 7.402], [-1.743, 11.683, 8.287], [-6.96, 11.683, 8.287], [-6.96, 16.899, 8.287], [3.473, 6.466, 8.287], [-1.743, 6.466, 8.287], [-3.472, 14.408, 8.285], [-8.688, 14.408, 8.285], [1.745, 3.975, 8.285], [1.745, 9.191, 8.285], [-3.472, 9.191, 8.285], [-5.215, 13.044, 9.237], [-5.215, 18.26, 9.237], [0.001, 2.611, 9.237], [0.001, 7.827, 9.237], [-5.215, 7.827, 9.237], [-2.607, 10.436, 9.245], [-2.607, 15.652, 9.245], [-7.823, 15.652, 9.245], [2.61, 5.219, 9.245], [-2.607, 5.219, 9.245], [-1.349, 14.836, 10.221], [-6.566, 14.836, 10.221], [3.867, 4.403, 10.221], [-1.349, 4.403, 10.221], [-1.349, 9.62, 10.221], [-3.867, 11.247, 10.221], [-3.867, 16.463, 10.221], [-9.084, 16.463, 10.221], [1.349, 6.03, 10.221], [-3.867, 6.03, 10.221], [-3.841, 13.862, 11.115], [-9.054, 13.861, 11.108], [1.375, 3.429, 11.11], [1.378, 8.643, 11.117], [-3.839, 8.644, 11.103], [-1.371, 12.223, 11.116], [-6.593, 12.224, 11.104], [-6.589, 17.442, 11.118], [3.843, 7.007, 11.109], [-1.375, 7.008, 11.112], [-5.213, 10.437, 12.072], [-5.213, 15.655, 12.086], [0.004, 0.002, 12.077], [0.003, 5.222, 12.081], [0.004, 10.434, 12.086], [-2.605, 13.045, 12.111], [-7.82, 13.045, 12.107], [2.609, 2.614, 12.11], [2.615, 7.827, 12.111], [-2.608, 7.831, 12.107], [-3.483, 11.796, 13.056], [-3.487, 17.014, 13.052], [-8.697, 17.01, 13.055], [1.73, 6.581, 13.057], [-3.483, 6.577, 13.053], [-1.717, 14.29, 13.057], [-6.933, 14.293, 13.05], [3.501, 3.855, 13.056], [-1.719, 3.86, 13.055], [-1.716, 9.073, 13.051], [-4.278, 14.33, 13.926], [-9.498, 14.327, 13.898], [0.948, 3.888, 13.905], [0.929, 9.117, 13.925], [-4.272, 9.103, 13.884], [-0.921, 11.758, 13.941], [-6.138, 11.762, 13.893], [-6.123, 16.965, 13.949], [4.287, 6.551, 13.906], [-0.906, 6.534, 13.924], [-2.606, 10.421, 14.85], [-2.59, 15.666, 14.846], [-7.822, 15.64, 14.852], [2.621, 5.221, 14.849], [-2.597, 5.224, 14.853], [-5.213, 13.039, 14.801], [-5.192, 18.264, 14.814], [0.008, 2.613, 14.798], [0.013, 7.824, 14.817], [-5.198, 7.836, 14.804], [-4.082, 12.145, 15.814], [-4.026, 17.411, 15.827], [1.136, 1.714, 15.81], [1.17, 6.96, 15.83], [-4.049, 6.966, 15.818], [-1.096, 13.967, 15.819], [-6.359, 13.913, 15.815], [-6.327, 19.154, 15.827], [-1.113, 3.516, 15.816], [-1.143, 8.69, 15.825], [4.507, 11.161, 18.591], [3.362, 7.062, 18.624], [7.388, 8.32, 18.627], [1.62, 14.142, 18.585], [0.488, 10.018, 18.57], [-1.269, 16.943, 18.606], [2.763, 18.1, 18.646], [-4.14, 19.907, 18.562], [-0.129, 21.019, 18.578], [2.804, 9.433, 20.16], [6.825, 10.629, 20.225], [5.71, 6.548, 20.188], [-0.066, 12.359, 20.147], [3.958, 13.524, 20.123], [-3.011, 15.253, 20.181], [1.041, 16.409, 20.232], [-0.662, 23.387, 20.117], [-1.837, 19.297, 20.147], [6.35, 13.013, 22.757], [5.191, 8.956, 22.757], [4.032, 4.898, 22.757], [3.452, 15.911, 22.757], [2.293, 11.854, 22.757], [0.554, 18.809, 22.757], [-0.605, 14.752, 22.757], [-2.344, 21.707, 22.757], [-3.503, 17.65, 22.757], [4.611, 11.274, 24.267], [3.452, 7.217, 24.267], [7.509, 8.376, 24.267], [1.713, 14.172, 24.267], [0.554, 10.115, 24.267], [-1.185, 17.07, 24.267], [2.872, 18.23, 24.267], [-4.083, 19.968, 24.267], [-0.026, 21.128, 24.267], [2.872, 9.535, 26.538], [6.93, 10.695, 26.538], [5.77, 6.637, 26.538], [-0.026, 12.434, 26.538], [4.032, 13.593, 26.538], [-2.924, 15.332, 26.538], [1.134, 16.491, 26.538], [-0.605, 23.446, 26.538], [-1.764, 19.389, 26.538], [6.35, 13.013, 28.049], [5.191, 8.956, 28.049], [4.032, 4.898, 28.049], [3.452, 15.911, 28.049], [2.293, 11.854, 28.049], [0.554, 18.809, 28.049], [-0.605, 14.752, 28.049], [-2.344, 21.707, 28.049], [-3.503, 17.65, 28.049]]}, "notes_on_the_results": {"warnings": ["To fit the cell, the film's area is reduced by over 5%. The metal's surface energy is that strained film's. The comparison with measurements used unstrained ones, so it doesn't test this one.", "The work to part, the contact angle and any cap on the work of adhesion are the strained film's too. A thick film or a drop would shed the strain, and its values would need a less strained cell."]}, "run_times": ["search of a film's placings with PET-MAD (174 atoms): 178 s on 16 vCPUs (AMD EPYC).", "r²SCAN+rVV10 relaxation of a slab, 5 runs (54 to 174 atoms): 34 to 1,391 s each on 16 vCPUs (AMD EPYC, Intel Xeon).", "r²SCAN+rVV10 levels of a slab (174 atoms): 348 s on 16 vCPUs (AMD EPYC).", "r²SCAN+rVV10 relaxation of a metal's crystal and slab, 4 runs (8 atoms): 15 to 55 s each on 16 vCPUs (AMD EPYC, Intel Xeon)."]}